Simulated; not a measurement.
{"formula": "BaAg2GeS4", "space_group": "I222", "property": "second-order optical susceptibility", "method": {"name": "r²SCAN perturbation theory to third order, for the electrons at low frequency with the ions held", "program": "The DFT code, with our own scripts for the figures over directions", "known_error": "In our tests on CdTe, ZnGeP₂, GaAs and ZnO, whose gaps in r²SCAN are under 1.5 eV, the largest entries were 1.2, 1.2, 1.35 and 3.2 times those measured with infrared light (ZnO's by Zu et al., arXiv:2304.14532), and a smaller entry was far rougher."}, "notes": ["The response has local fields but no excitons, and keeps r²SCAN's own gap, which is about 1.1 eV on its k-mesh, though a mesh can miss the band edges.", "d is half of χ⁽²⁾, in Voigt's notation with x, y and z along a, b and c. Symmetry, and Kleinman's at low frequency, gives the entries that aren't listed, and all change sign in the inverted crystal.", "A powder's d is Kurtz and Perry's root mean square over orientations, which ignores phase matching. The largest d is a size, without its sign.", "The remaining notes are on the crystal's structure and ground state.", "r²SCAN puts Cu's and Ag's filled d levels too high, so such a compound's gap is typically 0.6 to 1.1 eV too narrow, and can close."], "values": {"powder_d_pm_per_V": 8.37, "largest_d_with_pump_and_harmonic_polarised_alike_pm_per_V": 11.4, "light_polarised_for_that_d": "at θ = 55° from z and φ = 45° from x", "d_pm_per_V": {"d14": -9.91}, "refractive_indices_for_light_polarised": {"along a": 2.509, "along b": 2.445, "along c": 2.322}, "miller_ratio_pm_per_V": 0.072}, "structure": {"cell": {"a": 6.743, "b": 7.038, "c": 8.059}, "sites": [["Ag", "4i", 0, 0, 0.3063], ["Ba", "2b", 0.5, 0, 0], ["Ge", "2d", 0, 0.5, 0], ["S", "8k", 0.1896, 0.315, 0.1577]], "relaxed_in": "r²SCAN", "starting_structure": "a calculated one from the Open Quantum Materials Database"}, "ground_state": {"method": "r²SCAN", "program": "dft", "energy_above_hull_meV_per_atom": 0, "magnetic_order": "none"}, "notes_on_the_results": {"notes": ["Miller's ratio is the powder's d over the cube of the mean linear susceptibility. The run bounds its own numerical error at 0.03 pm/V in an entry of d."]}, "run_times": {"this_property": ["r²SCAN DFPT Raman tensors and χ⁽²⁾ with their ground state (8 atoms, 4×4×4 k-mesh, 7×7×7 k-mesh for the density and further k-points of its own for the field's response): 96 s on 16 vCPUs (AMD EPYC)."]}}